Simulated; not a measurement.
{"formula": "Ga2TeS2", "space_group": "Cc", "property": "point defect", "of": {"defect": "Te vacancy"}, "method": {"name": "DD-RSH-CAM supercell at one k-point, with the atoms held where r²SCAN+rVV10 left them after a search in PBEsol, and corrected for its size", "program": "VASP 6.6.1, with our DFT code for the band gap and the permittivities, and pydefect 0.10.1 for the correction", "known_error": "Seven anion vacancies' levels were 0.2 eV from measured ones on average."}, "notes": ["Charges from +2 to −4 were calculated, in a supercell of 50 atoms whose images lie 10.5 Å apart. There, at one mean-value k-point, away from Γ, VASP relaxed 19 defect structures with PBEsol, and then, with r²SCAN+rVV10, the best at each charge that the defect held. A relaxation stops, often at its first step in the second functional, once it is predicted to gain under 4 meV more in the first or 8 meV in the second, and that gain is counted. One that runs out of steps may have up to 50 meV left. The size correction (after Kumagai and Oba) uses a static permittivity of 9.4 to 14.1 by axis.", "VASP then ran DD-RSH-CAM on seven of the defect's structures and on the perfect cell, with the atoms held. Those are the states that were stable in r²SCAN or might become so, and the hybrid hasn't tested any other charge. The valence-band top is the perfect cell's highest level, moved by r²SCAN's step from its k-point to the true top, and the gap of 2.9 eV is DD-RSH-CAM's by our DFT code. These values leave out spin–orbit coupling, which narrows the ground state's gap by 0.11 eV. DD-RSH-CAM's share of exact exchange falls from 100% at short range to 15% at long range, which is the inverse of the crystal's electronic permittivity, and is half way between at 0.4 Å.", "Only the nearest neighbours are listed, so longer bonds may be left out.", "The remaining notes are on the crystal's structure and ground state.", "The gap in r²SCAN+rVV10 is typically 20 to 30% too narrow, by our tests.", "With spin–orbit coupling a gap in r²SCAN+rVV10 is usually too narrow, so it needn't be nearer the real one than the gap without."], "caution": "The crystal's structure or ground state is in some doubt; see the notes after the results.", "structure": {"cell": {"a": 11.956, "b": 6.483, "c": 7.385, "beta": 119.77}, "sites": [["Ga", "4a", 0, 0.0707, 0], ["Ga", "4a", 0.1481, 0.4065, 0.4809], ["Te", "4a", 0.3529, 0.3598, 0.0979], ["S", "4a", 0.0313, 0.4126, 0.1149], ["S", "4a", 0.1877, 0.0886, 0.6061]], "relaxed_in": "r²SCAN+rVV10", "starting_structure": "a calculated one from the Open Quantum Materials Database"}, "values": {"host_band_gap_eV": 2.9, "stable_charges": [2, 0, -2], "transition_levels": [{"charges": "+2/0", "above_valence_band_eV": 1.12, "below_conduction_band_eV": 1.78}, {"charges": "0/-2", "above_valence_band_eV": 1.96, "below_conduction_band_eV": 0.94}]}, "ground_state": {"method": "r²SCAN+rVV10", "program": "our DFT code", "energy_above_hull_meV_per_atom": 58, "magnetic_order": "none"}, "notes_on_the_results": {"notes": ["As the Fermi level rises through the gap, the defect's charge goes from +2 to 0, then −2. (+2/0) lies 1.12 eV above the valence-band top and 1.78 eV below the conduction-band bottom. It takes more than one electron at once (negative U), and there the charge +1 lies 0.73 eV higher. (0/−2) lies 1.96 eV above the valence-band top and 0.94 eV below the conduction-band bottom. It takes more than one electron at once (negative U), and there the charge −1 lies 0.11 eV higher.", "Counting from the valence-band top, the study from r²SCAN+rVV10's energies, in HSE06's gap of 2.5 eV, has (+2/0) at 0.76 eV; (0/−2) at 1.63 eV. That puts (+2/0) 1.77 eV and (0/−2) 0.90 eV below HSE06's conduction-band bottom.", "At a charge of +2, one Ga atom nearby moves 1.1 Å away from the site, and then has 3 S at 2.22 to 2.40 Å and 1 Te at 2.66 Å, while one other Ga atom moves 0.8 Å away from the site. At a charge of 0, its 3 nearest Ga (at first 2.60 to 2.63 Å away) move by up to 0.7 Å outwards and 0.5 Å inwards. At a charge of −2, one Ga atom nearby moves 1.1 Å towards the site, and then has 2 S at 2.40 to 2.53 Å, 2 Ga at 2.54 to 2.73 Å and 1 Te at 2.92 Å, while one other Ga atom moves 0.6 Å.", "The remaining notes are on the crystal's structure and ground state.", "The crystal lies 58 meV per atom above another structure of this formula, one from the Materials Project in space group I4_1md."]}, "run_times": {"this_property": ["Our DFT code, r²SCAN DFPT permittivity and Born charges with their ground state (10 atoms, 60 k-points, further k-points of its own for the field's response): 39 s on 16 vCPUs (Intel Xeon).", "Our DFT code, RPA@r²SCAN dielectric matrix at one q-point with its ground state (10 atoms, 4 k-points, 1,036 empty bands, 150 eV screening cutoff): 31 s on 16 vCPUs (Intel Xeon).", "Our DFT code, DD-RSH-CAM single point (10 atoms, 36 k-points): 64 s on 16 vCPUs (Intel Xeon).", "Our DFT code, DD-RSH-CAM's screened stand-in single point with band energies (10 atoms, 36 k-points, bands at 1 k-point): 43 s on 16 vCPUs (AMD EPYC).", "Our DFT code, r²SCAN single point, 2 runs (10 atoms): 8 s (36 k-points) and 23 s (180 k-points) on 4 vCPUs (AMD EPYC).", "Our DFT code, r²SCAN single point with band energies (10 atoms, 36 k-points, bands at 90 k-points): 10 s on 16 vCPUs (AMD EPYC).", "Our DFT code, r²SCAN single point with band energies, 3 runs (10 atoms): from 8 s (36 k-points, bands at 5 k-points) to 23 s (100 k-points, bands at 4 k-points) on 4 vCPUs, summing to 42 s.", "Our DFT code, HSE06 single point with band energies (10 atoms, 36 k-points, bands at 1 k-point): 84 s on 16 vCPUs (Intel Xeon).", "Our DFT code, r²SCAN DFPT Γ-point phonons, permittivity and Born charges with their ground state (10 atoms, 60 k-points, further k-points of its own for the field's response): 44 s on 16 vCPUs (AMD EPYC).", "pydefect, finite-size charge corrections, 28 runs: 2 to 3 s each on 4 vCPUs, summing to 67 s.", "Its runs, timed or not, include those on the perfect crystal, and the semilocal search for the defect's structures."]}}